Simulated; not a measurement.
{"formula": "C20H19ClN2O", "space_group": "P1", "property": "band gap", "method": {"name": "HSE06, without phonons or spin–orbit coupling, but for the values that name the coupling", "program": "dft", "known_error": "In our tests on crystals of molecules or rare-gas atoms, HSE06's gap was 2 to 4.6 eV narrower than our G₀W₀'s and 3.8 narrower than one measured band gap, though 0.3 above one edge of absorption."}, "notes": ["Coordinates of k are in the reciprocal axes of the conventional cell."], "structure": {"cell": {"a": 5.301, "b": 8.63, "c": 9.415, "alpha": 74.1, "beta": 82.15, "gamma": 76.86}, "sites": [["C", "1a", 0, 0, 0], ["C", "1a", 0.0326, 0.3691, 0.1957], ["C", "1a", 0.0658, 0.5653, 0.33], ["C", "1a", 0.0927, 0.9578, 0.8657], ["C", "1a", 0.1386, 0.9383, 0.1252], ["C", "1a", 0.2366, 0.259, 0.2689], ["C", "1a", 0.2727, 0.455, 0.4003], ["C", "1a", 0.3273, 0.8502, 0.8515], ["C", "1a", 0.3601, 0.3021, 0.3695], ["C", "1a", 0.3757, 0.8321, 0.1102], ["C", "1a", 0.4477, 0.3009, 0.8706], ["C", "1a", 0.4647, 0.7878, 0.9771], ["C", "1a", 0.5431, 0.4125, 0.9209], ["C", "1a", 0.5569, 0.2585, 0.7403], ["C", "1a", 0.7386, 0.6441, 0.1473], ["C", "1a", 0.7455, 0.4838, 0.8398], ["C", "1a", 0.762, 0.3283, 0.6599], ["C", "1a", 0.8539, 0.4413, 0.7089], ["C", "1a", 0.8544, 0.6072, 0.8868], ["C", "1a", 0.9489, 0.5249, 0.224], ["H", "1a", 0.062, 0.9663, 0.2303], ["H", "1a", 0.3011, 0.1386, 0.2474], ["H", "1a", 0.2788, 0.822, 0.5025], ["H", "1a", 0.2888, 0.246, 0.9336], ["H", "1a", 0.3669, 0.4894, 0.479], ["H", "1a", 0.3958, 0.8143, 0.7492], ["H", "1a", 0.5222, 0.2152, 0.4238], ["H", "1a", 0.4585, 0.4434, 0.0236], ["H", "1a", 0.4849, 0.1702, 0.702], ["H", "1a", 0.5784, 0.8206, 0.5065], ["H", "1a", 0.5269, 0.7429, 0.3258], ["H", "1a", 0.8502, 0.2934, 0.5593], ["H", "1a", 0.813, 0.0821, 0.0058], ["H", "1a", 0.8729, 0.7121, 0.7919], ["H", "1a", 0.9351, 0.3335, 0.1191], ["H", "1a", 1.0099, 0.4985, 0.6455], ["H", "1a", 0.9983, 0.684, 0.3556], ["H", "1a", 0.9769, 0.0067, 0.7712], ["H", "1a", 1.0485, 0.5548, 0.9247], ["O", "1a", 0.4559, 0.7584, 0.4892], ["N", "1a", 0.5535, 0.7429, 0.2113], ["N", "1a", 0.6924, 0.6716, 0.0038], ["Cl", "1a", 0.8813, 0.9332, 0.5193]], "relaxed_in": "r²SCAN+rVV10", "starting_structure": "a measured one from the Crystallography Open Database"}, "values": {"band_gap_eV": 4.1, "gap_type": "direct", "valence_top_at": "zone-boundary point k = (0.5, 0.5, 0)", "conduction_bottom_at": "zone-boundary point k = (0.5, 0.5, 0)", "least_direct_gap_eV": 4.1, "band_gap_with_spin_orbit_eV": 4.08}, "ground_state": {"method": "r²SCAN+rVV10", "program": "dft", "energy_above_hull_meV_per_atom": 158, "band_gap_eV": 3.34, "magnetic_order": "none"}, "notes_on_the_results": {"notes": ["The valence bands are as high at the zone-boundary point k = (0, 0.5, 0), to within 0.01 eV.", "The conduction bands are as low at the zone-boundary point k = (0.5, 0.5, 0.5), to within 0.01 eV.", "The gap with spin–orbit coupling is HSE06's, less the 0.02 eV that the coupling takes from the gap in r²SCAN on this structure.", "The remaining notes are on the crystal's structure and ground state.", "Its volume ends 7% smaller than in the measured structure from which it began. The calculation leaves out thermal and zero-point expansion."]}, "run_times": {"this_property": ["HSE06 single point with band energies (43 atoms, 18 k-points, bands at 8 k-points): 21 s on 16 vCPUs (AMD EPYC).", "r²SCAN single point, 2 runs (43 atoms): 10 s (30 k-points) and 28 s (112 k-points) on 16 vCPUs (Intel Xeon).", "r²SCAN single point with band energies, 2 runs (43 atoms, 30 k-points): 22 s (bands at 56 k-points) and 24 s (bands at 115 k-points) on 16 vCPUs (Intel Xeon).", "r²SCAN+SOC single point with band energies (43 atoms, 30 k-points, with a search for the band edges over many further k-points): 65 s on 16 vCPUs (AMD EPYC).", "Together these used 45 vCPU-minutes.", "Of these, the runs added for a study of the band edges with spin–orbit coupling (methods run: r²SCAN, r²SCAN+SOC) used 40 vCPU-minutes.", "A calculation may also rest on runs that weren't added for it."]}}